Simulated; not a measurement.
{"formula": "Li2CdGeS4", "space_group": "Pmn2_1", "property": "relaxed structure and ground state", "method": {"name": "B3LYP", "program": "dft", "in_general": "The crystal is relaxed with density functional theory in a plane-wave PAW code, using B3LYP, a hybrid functional that was fitted to molecules, with a fifth of exact exchange, with spin. DFT starts from a learned potential's guess (PET-MAD or PET-OMat) where that lies near the starting structure, and from the starting structure too where the guess goes far. A few collinear magnetic orders are tried wherever a moment survives, and the relaxation keeps the starting symmetry unless such an order lowers it. All this is at 0 K, for perfectly ordered crystals, without zero-point energy, spin–orbit coupling, a Hubbard U or long-range dispersion forces. Here r²SCAN relaxes each crystal first and searches its magnetic orders. B3LYP then relaxes it again on a coarser k-mesh, and its energy is corrected to the usual mesh by the change that r²SCAN shows between the two. In HSE06, where we tested it, that leaves an error of about 2 meV per atom in an insulator, and up to 20 in a metal. Where both functionals give a crystal no moments and a gap of over 0.15 eV, and r²SCAN shows that the coarser mesh displaces its structure, that is corrected in the same way."}, "values": {"volume_Å3_per_atom": 22.17, "density_g_per_cm3": 3.06, "formation_energy_eV_per_atom": -1.035, "band_gap_eV": 3.57, "least_direct_gap_eV": 3.57, "magnetic_order": "none"}, "structure": {"cell": {"a": 7.886, "b": 6.93, "c": 6.492}, "sites": [["Li", "4b", 0.2469, 0.1715, 0], ["Cd", "2a", 0, 0.3503, 0.499], ["Ge", "2a", 0, 0.6742, 1.0011], ["S", "2a", 0, 0.3654, 0.8982], ["S", "2a", 0, 0.6921, 0.3464], ["S", "4b", 0.2282, 0.832, 0.8801]], "relaxed_in": "B3LYP", "starting_structure": "a measured one from the Crystallography Open Database", "before_relaxation": {"space_group": "Pmn2_1", "cell": {"a": 7.737, "b": 6.85, "c": 6.369}, "sites": [["Li", "4b", 0.2454, 0.1689, 0], ["Cd", "2a", 0, 0.3525, 0.4947], ["Ge", "2a", 0, 0.6739, 0.9981], ["S", "2a", 0, 0.3659, 0.8947], ["S", "2a", 0, 0.6928, 0.3441], ["S", "4b", 0.2293, 0.8313, 0.8768]]}}, "measured": ["Measured at an unlisted temperature: a = 7.737 Å, b = 6.850 Å and c = 6.369 Å (Lekse et al., Inorganic Chemistry, 2009; COD 4302973). The relaxed volume is 5.1% larger. In the measured cell, the relaxed fractional coordinates put every atom within 0.03 Å of its measured place."], "notes_on_the_results": {"notes": ["Relaxed Li₂CdGeS₄: space group Pmn2_1, 16 atoms in the primitive cell, 22.17 Å³ per atom, 3.06 g/cm³", "Neighbours: Li has 4 S (1 at 2.42, 1 at 2.46 and 2 at 2.48 Å) [LiS₄ tetrahedron]. Cd has 4 S (1 at 2.57, 1 at 2.59 and 2 at 2.60 Å) [CdS₄ tetrahedron]. Ge has 4 S (1 at 2.24 and 3 at 2.25 Å) [GeS₄ tetrahedron]. S1 has 1 Ge at 2.24 Å, 2 Li at 2.46 Å and 1 Cd at 2.59 Å. S2 has 1 Ge at 2.25 Å, 2 Li at 2.42 Å and 1 Cd at 2.57 Å. S3 has 1 Ge at 2.25 Å, 2 Li at 2.48 Å and 1 Cd at 2.60 Å. The shortest Li–Cd distance is 3.87 Å, Li–Li 3.89 Å, Cd–Ge 3.94 Å and Li–Ge 3.95 Å.", "Formation energy: −1.035 eV per atom, from bcc Li (space group Im-3m), hcp Cd (space group P6_3/mmc), Ge (space group Fd-3m) and orthorhombic S₈ (space group Fddd).", "Magnetism: no moments.", "r²SCAN had relaxed the crystal to 21.33 Å³ per atom.", "Band gap (B3LYP): 3.57 eV, direct, at Γ. On this structure r²SCAN's gap is 2.66 eV, and direct."]}, "run_times": {"this_calculation": ["r²SCAN single point, 4 runs (16 atoms): from 15 s (3×3×3 k-mesh) to 45 s (120 k-points) on 4 vCPUs (Intel Xeon), summing to 2.4 min.", "r²SCAN relaxation (16 atoms, 36 k-points, 4 steps): 32 s on 4 vCPUs (Intel Xeon).", "B3LYP relaxation (16 atoms, 3×3×3 k-mesh, 6 steps): 70 s on 16 vCPUs (Intel Xeon).", "r²SCAN single point with band energies (16 atoms, 36 k-points, bands at 66 k-points): 9 s on 16 vCPUs (AMD EPYC).", "r²SCAN single point with band energies (16 atoms, 36 k-points, bands at 4 k-points): 20 s on 4 vCPUs (Intel Xeon).", "B3LYP single point with band energies (16 atoms, 36 k-points, bands at 1 k-point): 24 s on 16 vCPUs (AMD EPYC).", "Together these used 40 vCPU-minutes."]}}